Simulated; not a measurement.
{"formula": "Ba5Ga2Sn5", "space_group": "C2/m", "property": "plasma frequency and Fermi velocity", "method": {"name": "r²SCAN", "program": "The DFT code and BoltzTraP2 26.3.1", "known_error": "In our tests on 28 metals, its plasma frequencies missed the measured ones by 13% in the median and were mostly too high, most of all in the magnets Fe and FeSn, at 1.7 and 2.6 times the measured."}, "notes": ["BoltzTraP2 interpolated the bands from 396 irreducible k-points. The sums over the Fermi surface are at 300 K, without spin–orbit coupling. The plasma frequency is Drude's, unscreened. All electrons are taken to have one mean free path λ, which isn't calculated. Correlations that make electrons heavier are left out."], "structure": {"cell": {"a": 18.223, "b": 4.394, "c": 13.203, "beta": 124.64}, "sites": [["Ba", "2a", 0, 0, 0], ["Ba", "4i", 0.3109, 0, 0.4129], ["Ba", "4i", 0.3836, 0, 0.1941], ["Ga", "4i", 0.3792, 0, 0.7437], ["Sn", "2c", 0, 0, 0.5], ["Sn", "4i", 0.0766, 0, 0.3251], ["Sn", "4i", 0.3056, 0, 0.8703]], "relaxed_in": "r²SCAN", "starting_structure": "a calculated one from the Alexandria database"}, "values": {"plasma_frequency_eV": 2.48, "rms_fermi_velocity_1e5_m_per_s": 4.9, "resistivity_times_mean_free_path_1e-16_ohm_m2": 41.3, "lowest_plasma_frequency_eV": 1.25, "highest_plasma_frequency_eV": 3.88, "resistivity_times_mean_free_path_along_best_axis_1e-16_ohm_m2": 18.4, "resistivity_times_mean_free_path_along_worst_axis_1e-16_ohm_m2": 124}, "ground_state": {"method": "r²SCAN", "program": "dft", "energy_above_hull_meV_per_atom": 97, "magnetic_order": "none"}, "notes_on_the_results": {"notes": ["The plasma frequency is 3.88 eV along b, 1.38 at 18° from [101] and 1.25 at 4° from [10−1], with a root mean square of 2.48. On their own k-mesh, these sums have 0.36 states per eV and atom at the Fermi level.", "The resistivity times λ is 18.4 × 10⁻¹⁶ Ω m² along b, 99.0 at 19° from the normal to the ab plane and 124 at 19° from a, with a harmonic mean of 41.3."]}, "run_times": {"this_property": ["r²SCAN single point with band energies, 5 runs (12 atoms, 108 k-points): from 20 s (bands at 64 k-points) to 54 s (bands at 320 k-points) on 16 vCPUs (Intel Xeon), summing to 2.9 min.", "BoltzTraP2, band interpolation and Boltzmann transport, 3 runs (12 atoms, 6 bands): from 2 s (64 irreducible k-points) to 4 s (396 irreducible k-points) on 4 vCPUs (Intel Xeon), summing to 8 s.", "Together these used 47 vCPU-minutes."]}}